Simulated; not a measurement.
{"material": "amorphous Si₅₈H₄₂ at 1.776 g/cm³", "nominal_atomic_percent": {"H": 42.0, "Si": 58.0}, "how_its_cells_were_made": "Learned potentials (NEPs) cooled 6 melts of about 143 atoms (starting temperature 2100 to 2500 K) at 4.7 to 310 K/ps, at the stated density. Of several coolings of each, the amorphous one of lowest energy was annealed by the learned potential PET-MAD. The amorphous ones were 6 from NEP89. VASP, in r²SCAN+rVV10 without spin, then relaxed each glass's atoms at 0 K. Springs hindered gas molecules from forming while it was hot. The density is an input. So fast a quench leaves far more dangling bonds than a real film has, and the composition may really crystallise or unmix.", "cell": "Number 1 of 6. One cell's values scatter about the glass's.", "atoms_in_the_cell": {"H": 60, "Si": 83}, "structure": {"method": "A learned potential's quench, last relaxed in r²SCAN+rVV10 by our DFT code.", "cubic_cell_side_angstrom": 13.077, "positions_angstrom": {"H": [[9.01, 3.29, 6.34], [6.92, 9.93, 12.89], [7.42, 3.76, 1.2], [3.6, 10.57, 9.87], [12.55, 5.12, 10.09], [0.03, 7.42, 7.28], [11.52, 2.84, 5.58], [4.6, 11.14, 2.15], [6.6, 11.54, 1.35], [5.11, 9.16, 0.84], [5.85, 2.9, 2.92], [4.74, 11.7, 6.36], [2.35, 2.67, 8.86], [8.68, 2.4, 12.98], [1.02, 6.03, 11.24], [3.54, 0.9, 9.54], [1.32, 3.48, 10.87], [3.2, 6.64, 4.88], [5.38, 0.3, 2.33], [3.58, 10.83, 0.05], [3.97, 3.59, 9.2], [3.22, 6.51, 12.99], [4.33, 3.39, 4.5], [6.19, 7.99, 2.75], [1.1, 0.45, 7.87], [1.44, 10.4, 12.2], [11.93, 6.03, 6.61], [4.45, 4.58, 1.48], [2.25, 6.74, 7.87], [10.77, 5.28, 4.69], [3.88, 0.09, 12.5], [1.7, 0.53, 0.53], [8.97, 5.95, 3.58], [2.31, 1.68, 2.15], [2.11, 3.83, 0.86], [3.31, 10.14, 6.94], [11.66, 13.07, 8.36], [4.28, 7.99, 10.15], [1.1, 5.91, 5.76], [12.97, 8.62, 5.13], [5.52, 5.6, 3.38], [4.74, 6.96, 1.55], [8.49, 8.37, 3.11], [2.09, 9.77, 10.16], [7.77, 0.54, 5.78], [12.9, 4.27, 4.31], [3.59, 3.85, 6.74], [9.41, 12.83, 6.58], [7.56, 3.85, 8.14], [2.08, 12.44, 10.2], [12.84, 4.39, 7.84], [12.68, 6.45, 3.21], [5.03, 3.45, 12.6], [5.31, 10.38, 8.19], [4.95, 5.41, 11.39], [7.44, 8.31, 0.94], [4.13, 8.02, 6.78], [7.81, 3.65, 4.13], [4.8, 5.74, 7.16], [4.88, 9.57, 11.56]], "Si": [[9.91, 6.47, 10.93], [10.49, 0.16, 11.34], [8.0, 5.26, 11.72], [8.68, 8.71, 1.66], [12.13, 10.26, 9.78], [4.14, 9.49, 12.83], [6.42, 1.15, 5.59], [6.95, 10.69, 4.49], [12.58, 3.45, 3.11], [2.53, 7.84, 0.03], [2.04, 8.25, 2.3], [9.68, 11.32, 12.53], [3.9, 11.18, 3.45], [6.39, 13.02, 1.28], [7.08, 7.62, 6.04], [12.56, 2.98, 8.26], [11.47, 9.98, 11.97], [10.86, 6.42, 5.65], [12.22, 12.95, 5.34], [9.7, 10.78, 1.81], [11.51, 8.52, 4.79], [5.37, 5.67, 1.9], [5.42, 3.33, 9.45], [5.73, 2.54, 11.65], [10.66, 3.81, 1.83], [11.95, 3.81, 12.9], [5.6, 7.63, 9.55], [6.32, 12.08, 10.72], [0.75, 4.29, 1.26], [7.56, 0.07, 9.03], [2.17, 0.18, 6.85], [7.49, 9.03, 9.79], [10.34, 9.71, 8.47], [10.3, 9.89, 6.18], [3.14, 3.65, 5.34], [1.36, 7.92, 7.69], [10.39, 1.48, 1.82], [5.95, 8.54, 4.1], [10.41, 3.18, 9.12], [6.06, 5.48, 10.39], [4.71, 11.28, 9.21], [12.06, 12.56, 9.71], [1.13, 11.56, 5.61], [0.29, 10.87, 13.03], [1.71, 11.75, 3.36], [8.92, 6.43, 6.97], [1.44, 0.92, 3.08], [5.34, 0.37, 12.31], [10.64, 7.5, 1.36], [9.09, 1.5, 10.1], [5.22, 7.17, 7.32], [7.02, 2.45, 3.73], [7.65, 10.41, 11.69], [7.96, 9.78, 6.35], [3.55, 8.96, 4.11], [0.57, 10.09, 2.14], [5.96, 1.48, 7.91], [10.1, 12.09, 5.49], [2.11, 5.63, 4.7], [0.99, 6.19, 2.7], [9.28, 7.67, 9.0], [11.47, 9.34, 2.6], [0.98, 0.3, 10.54], [8.05, 2.88, 11.71], [5.28, 12.19, 5.06], [8.71, 11.97, 3.57], [9.41, 5.69, 2.18], [2.24, 9.48, 6.12], [8.21, 10.84, 8.42], [11.3, 4.64, 10.74], [0.96, 8.9, 9.78], [4.02, 0.23, 8.3], [7.47, 5.24, 0.94], [12.61, 2.0, 6.19], [11.43, 7.68, 12.28], [8.9, 4.15, 7.56], [11.66, 1.41, 12.92], [0.68, 7.43, 11.65], [8.21, 0.86, 2.44], [1.7, 1.85, 5.27], [1.19, 2.49, 9.76], [12.22, 1.13, 3.29], [0.51, 0.12, 12.81]]}}, "density": {"method": "It's an input.", "g_per_cm3": 1.78}, "pressure": {"method": "The static pressure at that density, in r²SCAN+rVV10 by our DFT code.", "known_error": "It was within 1.5 GPa of VASP's in 19 films. It depends on the quench, and isn't a prediction of a deposited film's stress.", "gpa": 1.2}, "thermal_conductivity": {"method": "Calculated by the harmonic theory of Allen and Feldman, in r²SCAN+rVV10 without spin, by our plane-wave PAW DFT code. That relaxed the cell's atoms again at its volume, to 0.003 eV/Å, and found its force constants by perturbation theory, at 500 eV and the k-point (¼, ¼, ¼). They were interpolated to 4×4×4 wavevectors, with the long-ranged forces of the Born charges. A mode's diffusivity sums its couplings to the others by the heat flux, and we gave that sum's delta function a Gaussian's standard deviation of 1.1 meV, which is four spacings of the lower half of the modes. The modes have Bose–Einstein statistics, and the structure is frozen at every temperature. Anharmonicity, the long free paths of sound waves, any electrons' heat and a film's interfaces are left out.", "known_error": "It failed its check, and can read far too low. For 17 films of silicon nitride, silicon and carbon at room temperature, it gave a median 0.7 of the measured value, and 0.4 to 1.0 for eight in ten. It told them apart no better than one constant does. Hydrogenated silicon came out at a third of the measured value, and a bulk diamond-like carbon at under a tenth. Three carbon films read 0.8 to 1.5 at room temperature, and 0.4 to 0.9 at 100 K.", "at_300_k_w_per_m_k": 0.458, "along_x_y_and_z_at_300_k_w_per_m_k": [0.397, 0.467, 0.512], "by_temperature_w_per_m_k": {"100 K": 0.287, "150 K": 0.36, "200 K": 0.407, "250 K": 0.438, "300 K": 0.458, "400 K": 0.483, "500 K": 0.497, "600 K": 0.505}}, "dielectric_response": {"method": "Perturbation theory in r²SCAN+rVV10 by our DFT code, on a shifted 2×2×2 mesh, with the ions' part from the harmonic modes at Γ. One soft mode can dominate that part in a cell.", "known_error": "These weren't checked against measurements, and defect levels in a quenched cell's gap can inflate them. In 16 cells the electronic constant was a median 7% above that of a method in VASP, and the static one 11%.", "electronic_dielectric_constant": 7.69, "static_dielectric_constant": 8.85, "mean_born_charges_e": {"H": -0.53, "Si": 0.38}}, "run_times": ["r²SCAN+rVV10 relaxation, perturbation theory with a field and Allen–Feldman sums in our DFT code (143 atoms): 2,017 s on 16 vCPUs (AMD EPYC)."]}